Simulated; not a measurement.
{"formula": "Co3ZnAl2", "space_group": "P4/mmm", "property": "electric field gradients and quadrupole couplings", "method": {"name": "r²SCAN", "program": "dft", "known_error": "In our tests on 74 crystals, none a known magnet or with a U, 83 quadrupole couplings lay typically 10% from the measured ones, but small ones can be far off, and in four salts with nearly degenerate d orbitals Fe's Mössbauer splittings were mostly 1.6 to 3 times too large."}, "notes": ["The gradients are for atoms at rest. Vzz is the tensor's principal value of largest size. A coupling is the size of eQVzz/h, for the isotope's tabulated quadrupole moment Q (Stone, IAEA, INDC(NDS)-0833, 2021). A site's number counts its element's sites in the structure's order.", "The gradients are those of the magnetic state, whose order, uneven filling of the orbitals or slight distortion can give a site a gradient or an asymmetry that the structure's symmetry forbids. Where it makes a site's atoms differ, the largest is given. An NQR line leaves out the hyperfine field of that order, which would split it.", "The remaining notes are on the crystal's structure and ground state.", "r²SCAN puts the magnetic metals Cr, Fe and Co too low in energy beside many of their compounds, so one that has been made can seem unstable, most of all where that element is among its competing phases."], "caution": "Some of these results are doubtful; see the notes after them.", "structure": {"cell": {"a": 2.825, "c": 8.576}, "sites": [["Co", "1a", 0, 0, 0], ["Co", "2g", 0, 0, 0.3296], ["Zn", "1d", 0.5, 0.5, 0.5], ["Al", "2h", 0.5, 0.5, 0.1674]], "relaxed_in": "r²SCAN", "starting_structure": "a calculated one from the Alexandria database"}, "values": {"sites": {"Co1": {"Vzz_1e21_V_per_m2": -0.56, "asymmetry": 0.0, "isotope": "59Co", "quadrupole_coupling_size_MHz": 5.73, "highest_NQR_line_MHz": 1.23}, "Co2": {"Vzz_1e21_V_per_m2": 0.86, "asymmetry": 0.0, "isotope": "59Co", "quadrupole_coupling_size_MHz": 8.76, "highest_NQR_line_MHz": 1.88}, "Zn": {"Vzz_1e21_V_per_m2": -0.2, "asymmetry": 0.0, "isotope": "67Zn", "quadrupole_coupling_size_MHz": 0.582, "highest_NQR_line_MHz": 0.175}, "Al": {"Vzz_1e21_V_per_m2": -0.03}}}, "ground_state": {"method": "r²SCAN", "program": "dft", "energy_above_hull_meV_per_atom": 55, "magnetic_order": "antiferromagnetic"}, "notes_on_the_results": {"notes": ["By Löwdin's projections, Al's p orbital along the axis of Vzz holds 0.90 electrons, and the two across it 0.81 each on average. These counts move charge from anions to cations, so they compare only between sites with like neighbours, and to about 0.03 electron. In our tests an imbalance of under 0.2 electron followed the gradient poorly.", "At Co1, Co2 and Zn, a coarser mesh of k-points may change the gradient by up to a quarter, or by 0.04 × 10²¹ V/m² where it is small.", "At Al the asymmetry comes out as 0.00, with Vzz along c, and 27Al's coupling and highest NQR line as 0.094 and 0.028 MHz. Only Vzz is given as a value, and it shows only that the gradient is near zero, since in a metal so small a one may be mostly the k-mesh's noise.", "The remaining notes are on the crystal's structure and ground state.", "DFT often gives a metal weak moments that the real one lacks, so this one's may not be real."]}, "run_times": {"this_property": ["r²SCAN single point with electric field gradients, 2 runs (12 atoms, spin-polarised): 31 s (675 k-points) and 47 s (1,600 k-points) on 16 vCPUs (AMD EPYC).", "r²SCAN single point (12 atoms, 675 k-points, spin-polarised): 27 s on 16 vCPUs (AMD EPYC).", "Together these used 28 vCPU-minutes."]}}